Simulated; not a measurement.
{"formula": "GaSCl", "space_group": "Pmn2_1", "property": "lattice thermal conductivity", "of": {"temperature_K": 600}, "method": {"name": "the phonons' Boltzmann equation with three-phonon, four-phonon and isotope scattering, and wave-like tunnelling between branches, on forces from r²SCAN+rVV10", "program": "The DFT code, phono3py 4.13 and FourPhonon 1.3, with our own scripts for the force constants", "known_error": "In our test of r²SCAN+rVV10 near 300 K on 14 crystals of layers or chains, and none of molecules, it was typically a factor of 1.4 from the measured value, and mostly too high."}, "notes": ["The crystal is taken as perfectly ordered, and any mixing of its elements on one kind of site, as in a solid solution, would usually lower the conductivity, and greatly if their masses differ widely.", "The conductivity is a mean over directions, for the perfect lattice as it is at 0 K, whether or not that survives to this temperature.", "The force constants were fitted to the forces in 244 randomly displaced supercells, with Born charges found by perturbation theory with r²SCAN.", "The strongest bonds set the cubic forces' share, which says little of a loosely held atom.", "The carriers' medians are weighted by the heat that each mode carries, and that of the free path needn't be the product of the other two. These medians follow whichever modes still carry the heat, so more scattering can raise them.", "Branches are counted from the lowest at each wavevector.", "The phonons' mesh has 1,989 wavevectors, and a listed mode's share of the heat is that of all its equivalent wavevectors together. The modes nearest Γ also stand for the longer waves that the mesh misses, so their shares, and those of the lowest frequencies, depend on the mesh. The four-phonon rates are sampled at random, so the lifetime and share of a mode that is scattered mostly that way can be far off.", "Tunnelling between branches is in the conductivity, and is left out of the shares of the heat and of the medians.", "Wavevectors q are in the reciprocal axes of the conventional cell.", "The remaining notes are on the crystal's structure and ground state.", "The gap in r²SCAN+rVV10 is typically 20 to 30% too narrow, by our tests."], "caution": "Some of these results are doubtful; see the notes after them.", "structure": {"cell": {"a": 3.646, "b": 7.365, "c": 5.232}, "sites": [["Ga", "2a", 0, 0.1279, 0], ["S", "2a", 0, 0.8612, 0.2306], ["Cl", "2a", 0, 0.3653, 0.2337]], "relaxed_in": "r²SCAN+rVV10", "starting_structure": "a calculated one from the Alexandria database"}, "values": {"conductivity_W_per_m_K": 1.4, "conductivity_by_axis_W_per_m_K": {"a": 2.8, "b": null, "c": null}, "isotopically_pure_conductivity_W_per_m_K": 1.4, "conductivity_in_100_nm_grains_W_per_m_K": 1.3, "frequency_below_which_heat_is_carried_in_100_nm_grains_cm-1": {"50%": 61, "90%": 163}, "percent_of_heat_by_the_lowest_three_branches_in_100_nm_grains": 62, "lattice_thermal_diffusivity_mm2_per_s": 0.83, "isochoric_heat_capacity_MJ_per_m3_K": 1.72, "heat_carriers": {"median_free_path_nm": 5.8, "median_speed_km_per_s": 2.0, "median_lifetime_ps": 2.6, "percent_of_heat_capacity_that_carries_half_the_heat": 2.9}, "frequency_below_which_heat_is_carried_cm-1": {"50%": 57, "90%": 158}, "percent_of_heat_by_frequency_cm-1": {"0 to 50": 44, "50 to 100": 29, "100 to 150": 15, "150 to 200": 4, "200 to 250": 0, "250 to 300": 4, "over 300": 4}, "percent_of_heat_by_branch": {"1": 20, "2": 21, "3": 26, "4": 4, "5": 2, "6": 2, "7 to 18": 26}, "modes_that_carry_the_most_heat": [{"branch": 3, "at": "q = (1/17, 1/9, 0)", "equivalent_wavevectors": 4, "frequency_cm-1": 30, "speed_km_per_s": 5.0, "lifetime_ps": 14, "percent_of_heat": 2.6}, {"branch": 3, "at": "q = (1/17, 0, 0)", "equivalent_wavevectors": 2, "frequency_cm-1": 29, "speed_km_per_s": 5.1, "lifetime_ps": 18, "percent_of_heat": 2.2}, {"branch": 3, "at": "q = (1/17, 1/9, 1/13)", "equivalent_wavevectors": 8, "frequency_cm-1": 37, "speed_km_per_s": 4.8, "lifetime_ps": 5.1, "percent_of_heat": 1.6}, {"branch": 1, "at": "q = (1/17, 1/9, 1/13)", "equivalent_wavevectors": 8, "frequency_cm-1": 15, "speed_km_per_s": 2.0, "lifetime_ps": 20, "percent_of_heat": 1.1}, {"branch": 3, "at": "q = (0, 0, 1/13)", "equivalent_wavevectors": 2, "frequency_cm-1": 17, "speed_km_per_s": 3.5, "lifetime_ps": 22, "percent_of_heat": 1.1}, {"branch": 3, "at": "q = (1/17, 0, 1/13)", "equivalent_wavevectors": 4, "frequency_cm-1": 36, "speed_km_per_s": 4.9, "lifetime_ps": 5.6, "percent_of_heat": 1.0}, {"branch": 2, "at": "q = (1/17, 0, 0)", "equivalent_wavevectors": 2, "frequency_cm-1": 16, "speed_km_per_s": 3.1, "lifetime_ps": 20, "percent_of_heat": 0.9}, {"branch": 1, "at": "q = (0, 1/9, 1/13)", "equivalent_wavevectors": 4, "frequency_cm-1": 14, "speed_km_per_s": 2.0, "lifetime_ps": 30, "percent_of_heat": 0.9}], "heat_capacity_weighted_anharmonic_linewidth_percent_of_frequency": 4.3, "that_linewidth_without_four_phonon_scattering_percent": 1.8, "cubic_forces_at_classical_thermal_displacements_percent_of_harmonic": 25, "four_phonon_percent_of_heat_carrying_phonons_scattering": 34, "tunnelling_percent_of_conductivity": 8}, "ground_state": {"method": "r²SCAN+rVV10", "program": "dft", "energy_above_hull_meV_per_atom": 0, "magnetic_order": "none"}, "notes_on_the_results": {"notes": ["The lowest value by direction isn't settled, since much of it is tunnelling between modes, which this method overestimates across weakly bound layers or chains. So only the highest counts as a value.", "The conductivity would be 90% higher without four-phonon scattering, and 3% lower in the relaxation-time approximation. The rise without four-phonon scattering is more than those collisions' share suggests, partly since it rests on modes with little other scattering, which are sampled coarsely.", "Our own correction for the longest sound waves, which phono3py's mesh samples poorly, gives 6% of the conductivity.", "The grains' walls are taken to scatter every phonon. The conductivity in grains includes 0.11 W/(m K) of tunnelling, which was calculated again with the walls' scattering added to the modes' widths.", "Tunnelling isn't calculated again for the mean values without four-phonon scattering and with one isotope of each element, but is held at 0.11 W/(m K).", "By the fitted force constants, the lowest optical mode at Γ is 69 cm⁻¹, moving the atoms mostly along a, with 92% of its kinetic energy on Cl; and the lowest mode of the waves that double the cell, at q = (0, 1/2, 0), is 14 cm⁻¹, moving the atoms mostly along a, with 56% of its kinetic energy on Ga, 26% on S and 19% on Cl. Under 40 cm⁻¹ the fit can be off by tens of cm⁻¹, and can hide a weak instability. A mode can be low because its atoms are heavy, so these shares needn't show which atom is held most loosely.", "At 600 K its phonons are strongly damped. Heat then also shifts their frequencies, which is left out, and can change the value by a third or more.", "A separate calculation of its harmonic spectrum, by frozen waves, found no imaginary mode at its own wavevectors."]}, "run_times": {"this_property": ["Drawing of randomly displaced supercells: 1 s on 4 vCPUs (AMD EPYC).", "r²SCAN+rVV10 single point, 246 runs: from 4 s (18 atoms, 2×2×2 k-mesh) to 28 s (30 atoms, 8 k-points) on 4 vCPUs, summing to 55 min.", "r²SCAN+rVV10 single point, 2 runs (30 atoms, 10 k-points): 7 to 16 s each on 16 vCPUs (Intel Xeon).", "r²SCAN DFPT permittivity and Born charges with their ground state (6 atoms, 105 k-points, further k-points of its own for the field's response): 57 s on 4 vCPUs (Intel Xeon).", "phono3py and FourPhonon, phonon Boltzmann transport with three-phonon scattering and randomly sampled four-phonon processes, after a fit of force constants to given forces (6 atoms, 1,989 three-phonon q-points): 4.3 min on 16 vCPUs (AMD EPYC).", "Together these used 5.0 vCPU-hours."]}}